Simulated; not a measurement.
{"material": "CuAl₂ on Ge(110)", "family": "metallic compounds on silicon and germanium", "design": {"semiconductor": "Ge", "face": "(110)", "contact": "CuAl2"}, "name": "CuAl₂ on Ge(110)", "semiconductor": "Ge", "semiconductor_face": "(110)", "contact": "CuAl2", "contact_structure": "relaxed from COD 9012196", "contact_space_group": "I4/mcm", "spin": "none, so any magnetic order is left out", "terminating_element": null, "segregated_element": null, "method": "Periodic cells of alternating semiconductor and contact, each with two interfaces and its own orientation of the contact, which takes the strain. The learned potential PET-MAD chose each cell's endings and arrangement. Our DFT code then relaxed all but the semiconductor's middle in r²SCAN (PAW, 480 eV). A barrier joins r²SCAN's Fermi level to the bulk's HSE06 band edges through the electrostatic potential in that middle, with spin–orbit coupling in the valence edge. It and the interface energy are means of the cell's two interfaces. The interface energy is against the bulk semiconductor and the strained contact, whose strain energy is the learned potential's, at the chemical potentials given, which are in the middle of any range that is left free, and against the pure element for any added atoms. That with no reservoir has each cell at the potentials that favour it least, of those that the two crystals allow. A relaxation has settled once its forces are under 0.12 eV/Å and the next step promises under 0.03 eV, or once they are under 0.35 eV/Å and two steps have gained under 0.03 eV.", "check_against_measurements": {"summary": "This method failed its comparison with measurements on such contacts. Against published barriers of 12 compound contacts on Si and Ge, half of them sputtered nitrides and most with one reading, it was 0.30 eV off (root mean square). The difference between two contacts was 0.36 eV off, which is worse than the 0.26 eV of predicting none, and had the right sign in only 7 of 18 pairs that differ by 0.2 eV or more. Three of the nitrides, including the worst miss, had an amorphous layer at the interface, which the calculation lacks, but it fails without them too. SiGe and interface energies are unchecked. So these values are this method's, and aren't known to be a real contact's.", "properties": {}}, "known_limit": "In the comparison with measurements, six of the seven contacts on Ge whose electron barriers were calculated under 0.35 eV measure 0.49 to 0.60 eV. So a low calculated electron barrier on Ge, or a high one for holes, is probably not a real contact's.", "notes": ["every interface is clean and at 0 K; the search lets the outer 3 to 4 Å of each crystal mix, which for a reactive metal can take up most or all of the contact, as that may be only 11 Å thick", "the search is short and can miss the lowest arrangement, and the barriers have no image lowering or band bending", "the k-mesh is shifted to leave out the zone's centre, so states at a band's very edge aren't sampled; a negative barrier means that the Fermi level lies in the band, and its size is rough", "VASP supplied the band edges' small steps from the k-mesh to the true extrema, and the spin–orbit shift"], "caution": "Some of these results are doubtful; see the notes after them.", "electron_barrier_eV": 0.6, "hole_barrier_eV": 0.05, "hse06_band_gap_eV": 0.65, "interface_energy_J_per_m2": 0.89, "interface_energy_with_no_reservoir_J_per_m2": 0.94, "values_are": "means over the cells", "cells_without_a_result": 0, "barrier_standard_error_eV": 0.07, "barrier_standard_error_is": "from the 0.14 eV by which such a contact's cells usually scatter", "chemical_potentials_against_the_elements_eV": {"Ge": 0.0, "Cu": -0.24, "Al": -0.12}, "cells": [{"contact_face": "(001)", "contact_strains_percent": [0.3, -5.4], "area_angstrom2": 68.3, "formula": "Al48Cu20Ge78", "electron_barrier_eV": 0.71, "hole_barrier_eV": -0.06, "interface_energy_J_per_m2": 0.84, "k_mesh": [6, 2, 1], "largest_force_eV_per_angstrom": 0.04, "relaxation_settled": true, "thickest_mixed_layer_angstrom": 0.0, "contact_atoms": 68, "contact_atoms_over_3.6_angstrom_from_the_semiconductors": 52, "structure_from_the_learned_potential": {"lattice_angstrom": [[0.0, 5.676, 0.0], [-12.04, 0.0, 0.0], [-5.016, -2.834, 41.417]], "species": ["Al", "Al", "Al", "Al", "Al", "Al", "Al", "Al", "Cu", "Cu", "Cu", "Cu", "Al", "Al", "Al", "Al", "Al", "Al", "Al", "Al", "Ge", "Ge", "Ge", "Ge", "Ge", "Ge", "Ge", "Ge", "Ge", "Ge", "Ge", "Ge", "Ge", "Ge", "Ge", "Ge", "Ge", "Ge", "Ge", "Ge", "Ge", "Ge", "Ge", "Ge", "Ge", "Ge", "Ge", "Ge", "Ge", "Ge", "Ge", "Ge", "Ge", "Ge", "Ge", "Ge", "Ge", "Ge", "Ge", "Ge", "Ge", "Ge", "Ge", "Ge", "Ge", "Ge", "Ge", "Ge", "Ge", "Ge", "Ge", "Ge", "Ge", "Ge", "Ge", "Ge", "Ge", "Ge", "Ge", "Ge", "Ge", "Ge", "Ge", "Ge", "Ge", "Ge", "Ge", "Ge", "Ge", "Ge", "Ge", "Ge", "Ge", "Ge", "Ge", "Ge", "Ge", "Ge", "Al", "Al", "Al", "Al", "Al", "Al", "Al", "Al", "Cu", "Cu", "Cu", "Cu", "Al", "Al", "Al", "Al", "Al", "Al", "Al", "Al", "Cu", "Cu", "Cu", "Cu", "Al", "Al", "Al", "Al", "Al", "Al", "Al", "Al", "Cu", "Cu", "Cu", "Cu", "Al", "Al", "Al", "Al", "Al", "Al", "Al", "Al", "Cu", "Cu", "Cu", "Cu"], "cartesian_positions_angstrom": [[-1.975, 1.633, -17.038], [-8.016, 1.602, -17.027], [-4.027, 5.475, -17.04], [-10.03, 5.503, -17.028], [-0.965, 4.447, -17.022], [-5.046, 2.662, -17.02], [-7.041, 4.455, -16.922], [-11.013, 2.653, -16.928], [-9.026, 3.55, -15.714], [-3.005, 3.552, -15.705], [-0.011, 0.753, -15.658], [-6.001, 0.677, -15.655], [-10.727, 4.732, -14.418], [-7.329, 2.367, -14.411], [-7.994, 5.41, -14.384], [-10.06, 1.69, -14.387], [-1.387, 4.82, -14.321], [-4.623, 2.284, -14.32], [-1.95, 1.728, -14.286], [-4.061, 5.372, -14.286], [-10.029, 2.785, -12.105], [-8.028, 4.315, -12.101], [0.01, 4.287, -12.098], [-6.022, 2.818, -12.097], [-1.992, 2.804, -12.035], [-4.013, 4.292, -12.033], [-6.031, 1.396, -10.074], [-12.025, 0.032, -10.072], [-10.02, 1.44, -10.044], [-8.037, 5.666, -10.045], [-2.002, 1.421, -10.016], [-4.013, 5.683, -10.017], [-6.023, 2.825, -8.052], [0.008, 4.271, -8.054], [-10.032, 2.838, -8.026], [-1.998, 2.844, -8.019], [-8.023, 4.258, -8.029], [-4.017, 4.253, -8.022], [-2.007, 1.419, -6.02], [-10.033, 1.419, -6.02], [-6.02, 1.419, -6.02], [0.0, 0.0, -6.02], [-8.027, 0.0, -6.02], [-4.013, 0.0, -6.02], [0.0, 4.257, -4.013], [-8.027, 4.257, -4.013], [-4.013, 4.257, -4.013], [-10.033, 2.838, -4.013], [-6.02, 2.838, -4.013], [-2.007, 2.838, -4.013], [-10.033, 1.419, -2.007], [-6.02, 1.419, -2.007], [-2.007, 1.419, -2.007], [-8.027, 0.0, -2.007], [-4.013, 0.0, -2.007], [0.0, 0.0, -2.007], [-8.027, 4.257, 0.0], [-4.013, 4.257, 0.0], [0.0, 4.257, 0.0], [-6.02, 2.838, 0.0], [-2.007, 2.838, 0.0], [-10.033, 2.838, 0.0], [-6.02, 1.419, 2.007], [-2.007, 1.419, 2.007], [-10.033, 1.419, 2.007], [-4.013, 0.0, 2.007], [0.0, 0.0, 2.007], [-8.027, 0.0, 2.007], [-4.013, 4.257, 4.013], [0.0, 4.257, 4.013], [-8.027, 4.257, 4.013], [-2.007, 2.838, 4.013], [-10.033, 2.838, 4.013], [-6.02, 2.838, 4.013], [-2.007, 1.419, 6.02], [-10.033, 1.419, 6.02], [-6.02, 1.419, 6.02], [0.0, 0.0, 6.02], [-8.027, 0.0, 6.02], [-4.013, 0.0, 6.02], [-0.007, 4.251, 8.022], [-4.013, 4.256, 8.029], [-10.028, 2.842, 8.021], [-6.023, 2.837, 8.027], [-8.022, 4.27, 8.054], [-2.012, 2.824, 8.053], [-0.006, 5.676, 10.02], [-10.036, 1.414, 10.017], [-4.028, 5.664, 10.043], [-6.012, 1.435, 10.045], [-2.022, 1.392, 10.074], [-8.017, 0.027, 10.076], [-10.031, 2.795, 12.035], [-0.008, 4.283, 12.036], [-2.019, 2.814, 12.096], [-8.026, 4.272, 12.095], [-4.021, 4.313, 12.098], [-6.017, 2.781, 12.104], [-0.046, 5.368, 14.288], [-9.981, 1.716, 14.286], [-0.612, 2.274, 14.319], [-9.415, 4.812, 14.322], [-6.047, 1.683, 14.38], [-3.979, 5.397, 14.384], [-3.318, 2.35, 14.412], [-6.713, 4.723, 14.417], [-1.987, 0.668, 15.659], [-8.036, 0.743, 15.655], [-11.033, 3.542, 15.706], [-5.01, 3.541, 15.714], [-6.998, 2.646, 16.922], [-3.026, 4.449, 16.927], [-1.033, 2.654, 17.021], [-8.992, 4.439, 17.02], [-0.016, 5.467, 17.042], [-3.999, 1.598, 17.034], [-9.999, 1.627, 17.039], [-6.013, 5.498, 17.028], [-11.032, 3.545, 18.218], [-5.011, 3.546, 18.216], [-2.005, 0.69, 18.216], [-8.014, 0.724, 18.21], [-10.022, 5.497, 19.464], [-4.001, 5.487, 19.458], [-9.023, 2.665, 19.489], [-2.998, 2.654, 19.465], [-6.02, 1.616, 19.456], [-12.042, 1.601, 19.47], [-7.015, 4.445, 19.462], [-0.988, 4.435, 19.501], [-8.019, 0.712, 20.706], [-2.002, 0.709, 20.714], [-11.03, 3.547, 20.713], [-5.007, 3.55, 20.704], [-7.01, 2.665, 21.948], [-0.993, 2.651, 21.962], [-6.013, 5.507, 21.921], [-12.026, 5.496, 21.96], [-3.011, 4.455, 21.962], [-9.03, 4.444, 21.956], [-4.003, 1.612, 21.957], [-10.02, 1.599, 21.931], [-5.005, 3.57, 23.202], [-11.037, 3.535, 23.208], [-8.018, 0.716, 23.199], [-2.0, 0.715, 23.202]]}, "structure_relaxed_in_r2scan": {"lattice_angstrom": [[0.0, 5.676, 0.0], [-12.04, 0.0, 0.0], [-5.003, -2.813, 41.333]], "species": ["Al", "Al", "Al", "Al", "Al", "Al", "Al", "Al", "Cu", "Cu", "Cu", "Cu", "Al", "Al", "Al", "Al", "Al", "Al", "Al", "Al", "Ge", "Ge", "Ge", "Ge", "Ge", "Ge", "Ge", "Ge", "Ge", "Ge", "Ge", "Ge", "Ge", "Ge", "Ge", "Ge", "Ge", "Ge", "Ge", "Ge", "Ge", "Ge", "Ge", "Ge", "Ge", "Ge", "Ge", "Ge", "Ge", "Ge", "Ge", "Ge", "Ge", "Ge", "Ge", "Ge", "Ge", "Ge", "Ge", "Ge", "Ge", "Ge", "Ge", "Ge", "Ge", "Ge", "Ge", "Ge", "Ge", "Ge", "Ge", "Ge", "Ge", "Ge", "Ge", "Ge", "Ge", "Ge", "Ge", "Ge", "Ge", "Ge", "Ge", "Ge", "Ge", "Ge", "Ge", "Ge", "Ge", "Ge", "Ge", "Ge", "Ge", "Ge", "Ge", "Ge", "Ge", "Ge", "Al", "Al", "Al", "Al", "Al", "Al", "Al", "Al", "Cu", "Cu", "Cu", "Cu", "Al", "Al", "Al", "Al", "Al", "Al", "Al", "Al", "Cu", "Cu", "Cu", "Cu", "Al", "Al", "Al", "Al", "Al", "Al", "Al", "Al", "Cu", "Cu", "Cu", "Cu", "Al", "Al", "Al", "Al", "Al", "Al", "Al", "Al", "Cu", "Cu", "Cu", "Cu"], "cartesian_positions_angstrom": [[-1.973, 1.653, -17.006], [-8.03, 1.597, -16.977], [-4.03, 5.456, -17.016], [-10.024, 5.498, -16.986], [-0.973, 4.436, -16.997], [-5.056, 2.663, -16.985], [-7.05, 4.444, -16.906], [-11.017, 2.641, -16.924], [-9.034, 3.552, -15.684], [-3.008, 3.55, -15.676], [-0.027, 0.761, -15.646], [-5.989, 0.662, -15.646], [-10.725, 4.752, -14.406], [-7.308, 2.376, -14.417], [-8.003, 5.408, -14.394], [-10.051, 1.702, -14.399], [-1.389, 4.829, -14.307], [-4.611, 2.271, -14.298], [-1.969, 1.732, -14.267], [-4.04, 5.37, -14.267], [-10.013, 2.774, -12.108], [-8.036, 4.337, -12.103], [0.013, 4.285, -12.08], [-6.032, 2.814, -12.081], [-2.005, 2.801, -12.027], [-4.013, 4.298, -12.026], [-6.034, 1.386, -10.059], [-12.022, 0.042, -10.061], [-10.016, 1.446, -10.039], [-8.039, 5.659, -10.032], [-2.005, 1.422, -10.011], [-4.014, 5.677, -10.009], [-6.024, 2.83, -8.049], [0.006, 4.269, -8.053], [-10.032, 2.843, -8.024], [-2.0, 2.847, -8.018], [-8.027, 4.254, -8.024], [-4.017, 4.25, -8.018], [-2.007, 1.419, -6.02], [-10.033, 1.419, -6.02], [-6.02, 1.419, -6.02], [0.0, 0.0, -6.02], [-8.027, 0.0, -6.02], [-4.013, 0.0, -6.02], [0.0, 4.257, -4.013], [-8.027, 4.257, -4.013], [-4.013, 4.257, -4.013], [-10.033, 2.838, -4.013], [-6.02, 2.838, -4.013], [-2.007, 2.838, -4.013], [-10.033, 1.419, -2.007], [-6.02, 1.419, -2.007], [-2.007, 1.419, -2.007], [-8.027, 0.0, -2.007], [-4.013, 0.0, -2.007], [0.0, 0.0, -2.007], [-8.027, 4.257, 0.0], [-4.013, 4.257, 0.0], [0.0, 4.257, 0.0], [-6.02, 2.838, 0.0], [-2.007, 2.838, 0.0], [-10.033, 2.838, 0.0], [-6.02, 1.419, 2.007], [-2.007, 1.419, 2.007], [-10.033, 1.419, 2.007], [-4.013, 0.0, 2.007], [0.0, 0.0, 2.007], [-8.027, 0.0, 2.007], [-4.013, 4.257, 4.013], [0.0, 4.257, 4.013], [-8.027, 4.257, 4.013], [-2.007, 2.838, 4.013], [-10.033, 2.838, 4.013], [-6.02, 2.838, 4.013], [-2.007, 1.419, 6.02], [-10.033, 1.419, 6.02], [-6.02, 1.419, 6.02], [0.0, 0.0, 6.02], [-8.027, 0.0, 6.02], [-4.013, 0.0, 6.02], [-0.006, 4.25, 8.022], [-4.015, 4.254, 8.029], [-10.03, 2.844, 8.021], [-6.02, 2.841, 8.026], [-8.023, 4.266, 8.053], [-2.012, 2.827, 8.055], [-0.003, 5.672, 10.019], [-10.034, 1.42, 10.017], [-4.031, 5.652, 10.046], [-6.01, 1.44, 10.041], [-2.025, 1.382, 10.069], [-8.014, 0.034, 10.067], [-10.034, 2.794, 12.039], [-0.002, 4.293, 12.04], [-2.022, 2.811, 12.094], [-8.017, 4.284, 12.093], [-4.036, 4.322, 12.116], [-6.014, 2.759, 12.116], [-0.033, 5.36, 14.285], [-10.003, 1.724, 14.284], [-0.616, 2.266, 14.325], [-9.43, 4.823, 14.318], [-6.042, 1.686, 14.408], [-3.992, 5.387, 14.413], [-3.32, 2.336, 14.421], [-6.734, 4.717, 14.437], [-1.976, 0.656, 15.668], [-8.052, 0.754, 15.668], [-11.034, 3.542, 15.698], [-5.008, 3.538, 15.705], [-6.991, 2.646, 16.931], [-3.028, 4.452, 16.948], [-1.028, 2.654, 17.022], [-8.988, 4.43, 17.008], [-0.028, 5.439, 17.03], [-4.015, 1.596, 17.01], [-10.006, 1.64, 17.038], [-6.011, 5.493, 17.003], [-11.032, 3.548, 18.226], [-5.012, 3.548, 18.218], [-2.003, 0.704, 18.208], [-8.01, 0.72, 18.195], [-10.037, 5.498, 19.467], [-3.987, 5.47, 19.448], [-9.034, 2.655, 19.475], [-2.992, 2.662, 19.447], [-5.997, 1.612, 19.439], [-12.032, 1.609, 19.479], [-7.029, 4.432, 19.44], [-0.997, 4.452, 19.49], [-8.01, 0.712, 20.661], [-2.004, 0.726, 20.686], [-11.036, 3.562, 20.704], [-5.002, 3.548, 20.68], [-7.015, 2.667, 21.886], [-1.01, 2.664, 21.927], [-6.009, 5.499, 21.875], [-12.017, 5.518, 21.926], [-3.019, 4.48, 21.918], [-9.009, 4.452, 21.899], [-4.015, 1.611, 21.92], [-10.014, 1.618, 21.892], [-5.002, 3.571, 23.154], [-11.035, 3.555, 23.168], [-8.014, 0.728, 23.136], [-1.994, 0.727, 23.145]]}}, {"contact_face": "(101)", "contact_strains_percent": [4.5, -5.4], "area_angstrom2": 45.6, "formula": "Al28Cu15Ge52", "electron_barrier_eV": 0.46, "hole_barrier_eV": 0.19, "interface_energy_J_per_m2": 0.85, "k_mesh": [6, 4, 1], "largest_force_eV_per_angstrom": 0.098, "relaxation_settled": true, "thickest_mixed_layer_angstrom": 0.0, "contact_atoms": 43, "contact_atoms_over_3.6_angstrom_from_the_semiconductors": 30, "structure_from_the_learned_potential": {"lattice_angstrom": [[0.0, 5.676, 0.0], [-8.027, 0.0, 0.0], [2.363, 2.693, 40.168]], "species": ["Al", "Al", "Cu", "Cu", "Al", "Al", "Al", "Al", "Cu", "Al", "Cu", "Al", "Ge", "Ge", "Ge", "Ge", "Ge", "Ge", "Ge", "Ge", "Ge", "Ge", "Ge", "Ge", "Ge", "Ge", "Ge", "Ge", "Ge", "Ge", "Ge", "Ge", "Ge", "Ge", "Ge", "Ge", "Ge", "Ge", "Ge", "Ge", "Ge", "Ge", "Ge", "Ge", "Ge", "Ge", "Ge", "Ge", "Ge", "Ge", "Ge", "Ge", "Ge", "Ge", "Ge", "Ge", "Ge", "Ge", "Ge", "Ge", "Ge", "Ge", "Ge", "Ge", "Cu", "Al", "Al", "Cu", "Cu", "Al", "Al", "Al", "Al", "Cu", "Cu", "Al", "Al", "Al", "Al", "Cu", "Cu", "Al", "Al", "Al", "Al", "Cu", "Cu", "Al", "Al", "Al", "Al", "Cu", "Cu", "Al", "Al"], "cartesian_positions_angstrom": [[-3.649, 0.905, -16.506], [-7.774, 3.983, -16.34], [-1.976, 2.821, -16.294], [-5.963, 5.67, -16.134], [-0.074, 1.347, -16.095], [-4.294, 3.701, -15.937], [-1.946, 4.396, -14.482], [-5.824, 1.662, -14.321], [-4.034, 5.61, -14.232], [-2.068, 1.438, -14.21], [-7.959, 0.019, -14.126], [-6.05, 4.282, -14.062], [-4.038, 4.339, -12.139], [-2.014, 2.834, -12.126], [-7.996, 4.314, -12.125], [-6.012, 2.712, -11.999], [-3.997, 5.672, -10.068], [-2.003, 1.443, -10.074], [-0.011, 5.666, -10.059], [-6.017, 1.373, -9.969], [-3.998, 4.266, -8.043], [-0.01, 4.262, -8.035], [-2.005, 2.83, -8.036], [-6.017, 2.855, -8.014], [-6.02, 1.419, -6.02], [-2.007, 1.419, -6.02], [-4.013, 0.0, -6.02], [0.0, 0.0, -6.02], [-4.013, 4.257, -4.013], [0.0, 4.257, -4.013], [-2.007, 2.838, -4.013], [-6.02, 2.838, -4.013], [-2.007, 1.419, -2.007], [-6.02, 1.419, -2.007], [0.0, 0.0, -2.007], [-4.013, 0.0, -2.007], [0.0, 4.257, 0.0], [-4.013, 4.257, 0.0], [-6.02, 2.838, 0.0], [-2.007, 2.838, 0.0], [-6.02, 1.419, 2.007], [-2.007, 1.419, 2.007], [-4.013, 0.0, 2.007], [0.0, 0.0, 2.007], [-4.013, 4.257, 4.013], [0.0, 4.257, 4.013], [-2.007, 2.838, 4.013], [-6.02, 2.838, 4.013], [-2.007, 1.419, 6.02], [-6.02, 1.419, 6.02], [0.0, 0.0, 6.02], [-4.013, 0.0, 6.02], [-4.005, 4.25, 8.02], [-6.034, 2.854, 8.017], [-2.002, 2.824, 8.045], [-0.017, 4.276, 8.058], [-6.038, 1.386, 9.986], [-4.008, 0.014, 10.006], [-2.003, 1.436, 10.088], [-0.016, 5.657, 10.108], [-4.053, 4.292, 12.04], [-6.074, 2.724, 12.024], [-2.01, 2.841, 12.138], [-7.999, 4.337, 12.217], [-3.815, 0.227, 13.828], [-5.677, 4.296, 14.182], [-1.516, 1.482, 14.216], [-7.804, 5.468, 14.346], [-3.659, 2.738, 14.386], [-6.046, 1.604, 14.361], [-1.997, 4.643, 15.009], [-7.595, 3.449, 15.959], [-3.764, 0.923, 16.151], [-6.086, 5.549, 16.269], [-2.013, 2.667, 16.374], [-4.417, 3.627, 16.644], [-0.376, 0.703, 16.678], [-6.044, 1.827, 17.894], [-2.085, 4.658, 17.919], [-4.476, 5.544, 18.247], [-0.42, 2.696, 18.216], [-6.837, 4.645, 18.532], [-2.827, 1.849, 18.632], [-4.501, 3.6, 19.822], [-0.482, 0.719, 19.779], [-2.862, 5.524, 20.151], [-6.883, 2.674, 20.111], [-5.232, 0.777, 20.458], [-1.233, 3.559, 20.458], [-2.892, 1.829, 21.741], [-6.911, 4.681, 21.598], [-1.278, 5.522, 22.035], [-5.26, 2.727, 22.032], [-3.673, 4.716, 22.405], [-7.684, 1.835, 22.327]]}, "structure_relaxed_in_r2scan": {"lattice_angstrom": [[0.0, 5.676, 0.0], [-8.027, 0.0, 0.0], [2.246, 2.731, 40.103]], "species": ["Al", "Al", "Cu", "Cu", "Al", "Al", "Al", "Al", "Cu", "Al", "Cu", "Al", "Ge", "Ge", "Ge", "Ge", "Ge", "Ge", "Ge", "Ge", "Ge", "Ge", "Ge", "Ge", "Ge", "Ge", "Ge", "Ge", "Ge", "Ge", "Ge", "Ge", "Ge", "Ge", "Ge", "Ge", "Ge", "Ge", "Ge", "Ge", "Ge", "Ge", "Ge", "Ge", "Ge", "Ge", "Ge", "Ge", "Ge", "Ge", "Ge", "Ge", "Ge", "Ge", "Ge", "Ge", "Ge", "Ge", "Ge", "Ge", "Ge", "Ge", "Ge", "Ge", "Cu", "Al", "Al", "Cu", "Cu", "Al", "Al", "Al", "Al", "Cu", "Cu", "Al", "Al", "Al", "Al", "Cu", "Cu", "Al", "Al", "Al", "Al", "Cu", "Cu", "Al", "Al", "Al", "Al", "Cu", "Cu", "Al", "Al"], "cartesian_positions_angstrom": [[-3.594, 0.885, -16.432], [-7.656, 3.88, -16.377], [-1.93, 2.784, -16.286], [-5.923, 5.653, -16.125], [-0.082, 1.258, -16.061], [-4.297, 3.629, -15.896], [-1.921, 4.64, -14.845], [-5.831, 1.648, -14.343], [-4.037, 5.59, -14.198], [-2.087, 1.497, -14.18], [-7.944, 0.047, -14.056], [-6.067, 4.293, -14.042], [-4.077, 4.323, -12.132], [-2.035, 2.859, -12.106], [-8.025, 4.314, -12.103], [-6.049, 2.703, -11.995], [-4.021, 5.673, -10.072], [-2.026, 1.449, -10.074], [-0.04, 5.667, -10.047], [-6.047, 1.366, -9.959], [-4.007, 4.271, -8.044], [-0.025, 4.26, -8.029], [-2.019, 2.826, -8.036], [-6.026, 2.86, -8.016], [-6.02, 1.419, -6.02], [-2.007, 1.419, -6.02], [-4.013, 0.0, -6.02], [0.0, 0.0, -6.02], [-4.013, 4.257, -4.013], [0.0, 4.257, -4.013], [-2.007, 2.838, -4.013], [-6.02, 2.838, -4.013], [-2.007, 1.419, -2.007], [-6.02, 1.419, -2.007], [0.0, 0.0, -2.007], [-4.013, 0.0, -2.007], [0.0, 4.257, 0.0], [-4.013, 4.257, 0.0], [-6.02, 2.838, 0.0], [-2.007, 2.838, 0.0], [-6.02, 1.419, 2.007], [-2.007, 1.419, 2.007], [-4.013, 0.0, 2.007], [0.0, 0.0, 2.007], [-4.013, 4.257, 4.013], [0.0, 4.257, 4.013], [-2.007, 2.838, 4.013], [-6.02, 2.838, 4.013], [-2.007, 1.419, 6.02], [-6.02, 1.419, 6.02], [0.0, 0.0, 6.02], [-4.013, 0.0, 6.02], [-3.994, 4.247, 8.02], [-6.022, 2.851, 8.018], [-1.992, 2.823, 8.045], [-0.006, 4.271, 8.056], [-6.013, 1.383, 9.985], [-3.987, 0.009, 10.009], [-1.982, 1.434, 10.088], [0.008, 5.65, 10.107], [-4.037, 4.294, 12.045], [-6.049, 2.713, 12.033], [-1.981, 2.845, 12.129], [-7.953, 4.338, 12.217], [-3.798, 0.228, 13.832], [-5.662, 4.323, 14.194], [-1.506, 1.478, 14.213], [-7.799, 5.46, 14.346], [-3.657, 2.752, 14.429], [-6.026, 1.596, 14.392], [-1.996, 4.671, 15.044], [-7.591, 3.465, 15.965], [-3.728, 0.903, 16.152], [-6.076, 5.577, 16.286], [-2.018, 2.674, 16.36], [-4.425, 3.632, 16.659], [-0.382, 0.742, 16.632], [-6.054, 1.846, 17.893], [-2.071, 4.675, 17.898], [-4.494, 5.563, 18.26], [-0.419, 2.717, 18.198], [-6.846, 4.642, 18.51], [-2.813, 1.83, 18.6], [-4.493, 3.575, 19.787], [-0.481, 0.72, 19.762], [-2.865, 5.499, 20.113], [-6.914, 2.662, 20.114], [-5.251, 0.762, 20.471], [-1.273, 3.527, 20.46], [-2.93, 1.808, 21.723], [-6.941, 4.671, 21.601], [-1.32, 5.525, 21.997], [-5.269, 2.743, 21.985], [-3.734, 4.743, 22.387], [-7.72, 1.845, 22.323]]}}, {"contact_face": "(101)", "contact_strains_percent": [3.7, -4.7], "area_angstrom2": 91.1, "formula": "Al63Cu31Ge104", "electron_barrier_eV": 0.61, "hole_barrier_eV": 0.04, "interface_energy_J_per_m2": 0.83, "k_mesh": [4, 4, 1], "largest_force_eV_per_angstrom": 0.064, "relaxation_settled": true, "thickest_mixed_layer_angstrom": 0.0, "contact_atoms": 94, "contact_atoms_over_3.6_angstrom_from_the_semiconductors": 70, "structure_from_the_learned_potential": {"lattice_angstrom": [[8.027, 5.676, 0.0], [-8.027, 5.676, 0.0], [2.551, -1.038, 41.622]], "species": ["Al", "Al", "Al", "Al", "Cu", "Cu", "Cu", "Cu", "Al", "Al", "Al", "Al", "Al", "Al", "Al", "Al", "Cu", "Cu", "Al", "Cu", "Al", "Al", "Ge", "Ge", "Ge", "Ge", "Ge", "Ge", "Ge", "Ge", "Ge", "Ge", "Ge", "Ge", "Ge", "Ge", "Ge", "Ge", "Ge", "Ge", "Ge", "Ge", "Ge", "Ge", "Ge", "Ge", "Ge", "Ge", "Ge", "Ge", "Ge", "Ge", "Ge", "Ge", "Ge", "Ge", "Ge", "Ge", "Ge", "Ge", "Ge", "Ge", "Ge", "Ge", "Ge", "Ge", "Ge", "Ge", "Ge", "Ge", "Ge", "Ge", "Ge", "Ge", "Ge", "Ge", "Ge", "Ge", "Ge", "Ge", "Ge", "Ge", "Ge", "Ge", "Ge", "Ge", "Ge", "Ge", "Ge", "Ge", "Ge", "Ge", "Ge", "Ge", "Ge", "Ge", "Ge", "Ge", "Ge", "Ge", "Ge", "Ge", "Ge", "Ge", "Ge", "Ge", "Ge", "Ge", "Ge", "Ge", "Ge", "Ge", "Ge", "Ge", "Ge", "Ge", "Ge", "Ge", "Ge", "Ge", "Ge", "Ge", "Ge", "Ge", "Ge", "Ge", "Al", "Al", "Al", "Cu", "Cu", "Al", "Cu", "Cu", "Al", "Al", "Al", "Al", "Al", "Al", "Al", "Al", "Cu", "Cu", "Cu", "Cu", "Al", "Al", "Al", "Al", "Al", "Al", "Al", "Al", "Cu", "Cu", "Cu", "Cu", "Al", "Al", "Al", "Al", "Al", "Al", "Al", "Al", "Cu", "Cu", "Cu", "Cu", "Al", "Al", "Al", "Al", "Al", "Al", "Al", "Al", "Cu", "Cu", "Cu", "Cu", "Al", "Al", "Al", "Al", "Al", "Al", "Al", "Al", "Cu", "Cu", "Cu", "Cu", "Al", "Al", "Al", "Al"], "cartesian_positions_angstrom": [[-2.961, 4.813, -16.322], [1.034, 2.001, -16.293], [3.148, 6.21, -16.145], [-0.865, 9.109, -16.068], [1.458, 8.113, -15.966], [-4.519, 6.79, -15.939], [-0.562, 3.931, -15.945], [5.588, 5.335, -15.788], [3.946, 3.51, -15.627], [-6.252, 4.896, -15.602], [-0.263, 6.417, -15.581], [-2.18, 2.106, -15.539], [1.588, 4.363, -14.731], [3.392, 8.553, -14.51], [-2.518, 7.261, -14.347], [7.543, 5.768, -14.251], [-4.131, 5.284, -14.116], [1.798, 6.681, -13.87], [-5.891, 7.03, -13.887], [-0.164, 2.592, -13.834], [-1.768, 4.58, -13.763], [4.428, 6.093, -13.684], [0.366, 5.035, -12.454], [-2.234, 2.224, -12.395], [-0.08, 9.954, -12.198], [-2.065, 8.462, -12.146], [1.898, 8.403, -12.141], [-3.998, 4.131, -12.057], [1.912, 2.974, -12.011], [4.027, 4.289, -11.995], [-0.016, 11.276, -10.094], [-2.007, 7.109, -10.095], [-4.013, 5.67, -10.084], [6.044, 7.06, -10.075], [0.034, 5.738, -10.07], [1.955, 1.416, -10.059], [2.026, 7.153, -10.002], [4.008, 5.677, -9.974], [-1.996, 2.835, -8.068], [0.007, 4.266, -8.07], [-2.013, 8.497, -8.045], [1.999, 2.819, -8.031], [-4.003, 4.276, -8.041], [-0.006, 9.931, -8.036], [2.015, 8.544, -8.002], [4.006, 4.241, -8.005], [2.007, 7.095, -6.02], [-2.007, 7.095, -6.02], [6.02, 7.095, -6.02], [-6.02, 7.095, -6.02], [-4.013, 5.676, -6.02], [0.0, 0.0, -6.02], [0.0, 5.676, -6.02], [4.013, 5.676, -6.02], [-4.013, 4.257, -4.013], [0.0, 9.932, -4.013], [0.0, 4.257, -4.013], [4.013, 4.257, -4.013], [-2.007, 8.514, -4.013], [2.007, 2.838, -4.013], [2.007, 8.514, -4.013], [-2.007, 2.838, -4.013], [-2.007, 7.095, -2.007], [-6.02, 7.095, -2.007], [2.007, 7.095, -2.007], [6.02, 7.095, -2.007], [-8.027, 5.676, -2.007], [4.013, 5.676, -2.007], [-4.013, 5.676, -2.007], [0.0, 5.676, -2.007], [0.0, 9.932, 0.0], [4.013, 4.257, 0.0], [-4.013, 4.257, 0.0], [0.0, 4.257, 0.0], [2.007, 2.838, 0.0], [-2.007, 2.838, 0.0], [-2.007, 8.514, 0.0], [2.007, 8.514, 0.0], [-6.02, 7.095, 2.007], [6.02, 7.095, 2.007], [-2.007, 7.095, 2.007], [2.007, 7.095, 2.007], [4.013, 5.676, 2.007], [0.0, 5.676, 2.007], [-8.027, 5.676, 2.007], [-4.013, 5.676, 2.007], [4.013, 4.257, 4.013], [0.0, 4.257, 4.013], [0.0, 9.932, 4.013], [-4.013, 4.257, 4.013], [-2.007, 2.838, 4.013], [2.007, 8.514, 4.013], [2.007, 2.838, 4.013], [-2.007, 8.514, 4.013], [6.02, 7.095, 6.02], [2.007, 7.095, 6.02], [-6.02, 7.095, 6.02], [-2.007, 7.095, 6.02], [0.0, 5.676, 6.02], [-4.013, 5.676, 6.02], [4.013, 5.676, 6.02], [0.0, 0.0, 6.02], [4.013, 4.226, 7.997], [-2.004, 2.859, 8.014], [-0.004, 4.269, 8.036], [1.995, 2.825, 8.037], [-4.03, 4.264, 8.047], [1.986, 8.502, 8.049], [0.003, 9.949, 8.056], [-1.998, 8.496, 8.058], [4.049, 5.694, 9.936], [-1.994, 1.427, 9.993], [1.98, 7.012, 10.026], [-4.019, 5.678, 10.077], [-8.008, 5.691, 10.091], [2.026, 1.464, 10.099], [-0.061, 5.626, 10.093], [-2.03, 7.112, 10.114], [2.135, 3.049, 12.028], [4.116, 4.569, 12.073], [-3.992, 4.193, 12.063], [1.994, 8.355, 12.102], [-0.13, 4.142, 12.116], [-0.117, 9.963, 12.138], [-2.1, 2.56, 12.176], [-2.121, 8.482, 12.19], [4.976, 6.371, 13.828], [-0.782, 5.627, 14.059], [2.895, 2.064, 14.147], [7.444, 5.69, 14.206], [3.455, 8.559, 14.206], [1.274, 9.752, 14.266], [-2.587, 7.293, 14.226], [1.301, 4.288, 14.266], [1.804, 6.75, 14.403], [-4.076, 5.303, 14.425], [-0.309, 2.397, 14.844], [-2.22, 9.585, 14.924], [3.341, 4.723, 15.76], [-0.415, 7.598, 15.847], [-6.494, 6.13, 15.911], [-2.615, 3.347, 15.84], [3.819, 7.095, 16.058], [-2.207, 5.776, 16.119], [1.809, 2.877, 16.221], [-0.134, 10.016, 16.277], [6.229, 6.298, 16.415], [-3.728, 7.765, 16.558], [0.169, 4.791, 16.532], [2.32, 9.034, 16.621], [1.855, 6.526, 17.736], [-2.071, 9.477, 17.829], [-4.113, 5.205, 17.755], [-0.144, 2.298, 17.795], [4.28, 5.722, 18.023], [0.316, 8.532, 18.11], [-1.761, 4.302, 18.064], [-5.714, 7.126, 18.101], [-3.397, 2.46, 18.41], [-7.37, 5.282, 18.547], [-1.358, 6.716, 18.436], [2.651, 3.875, 18.469], [0.316, 4.724, 19.596], [-3.653, 7.573, 19.618], [2.366, 8.972, 19.642], [6.33, 6.166, 19.598], [4.701, 4.332, 19.984], [0.692, 7.141, 20.006], [-1.33, 2.892, 19.991], [-5.316, 5.735, 20.014], [3.102, 6.278, 20.277], [-0.89, 9.123, 20.333], [-2.915, 4.855, 20.3], [1.092, 2.024, 20.319], [2.757, 3.76, 21.559], [-1.264, 6.588, 21.565], [-3.269, 2.332, 21.564], [-7.264, 5.177, 21.601], [-2.851, 8.571, 21.869], [1.146, 5.712, 21.862], [-0.85, 1.451, 21.885], [-4.863, 4.303, 21.889], [5.534, 5.305, 22.276], [1.514, 8.138, 22.278], [-0.514, 3.884, 22.266], [-4.494, 6.732, 22.269], [1.208, 1.899, 23.421], [-2.814, 4.738, 23.438], [3.188, 6.161, 23.398], [-0.774, 9.009, 23.436], [-2.436, 7.172, 23.781], [1.543, 4.337, 23.786], [7.601, 5.721, 23.837], [3.561, 8.568, 23.793], [3.995, 3.491, 24.084], [0.006, 6.342, 24.116], [-2.062, 1.984, 24.094], [-6.055, 4.856, 24.136]]}, "structure_relaxed_in_r2scan": {"lattice_angstrom": [[8.027, 5.676, 0.0], [-8.027, 5.676, 0.0], [2.508, -0.965, 41.606]], "species": ["Al", "Al", "Al", "Al", "Cu", "Cu", "Cu", "Cu", "Al", "Al", "Al", "Al", "Al", "Al", "Al", "Al", "Cu", "Cu", "Al", "Cu", "Al", "Al", "Ge", "Ge", "Ge", "Ge", "Ge", "Ge", "Ge", "Ge", "Ge", "Ge", "Ge", "Ge", "Ge", "Ge", "Ge", "Ge", "Ge", "Ge", "Ge", "Ge", "Ge", "Ge", "Ge", "Ge", "Ge", "Ge", "Ge", "Ge", "Ge", "Ge", "Ge", "Ge", "Ge", "Ge", "Ge", "Ge", "Ge", "Ge", "Ge", "Ge", "Ge", "Ge", "Ge", "Ge", "Ge", "Ge", "Ge", "Ge", "Ge", "Ge", "Ge", "Ge", "Ge", "Ge", "Ge", "Ge", "Ge", "Ge", "Ge", "Ge", "Ge", "Ge", "Ge", "Ge", "Ge", "Ge", "Ge", "Ge", "Ge", "Ge", "Ge", "Ge", "Ge", "Ge", "Ge", "Ge", "Ge", "Ge", "Ge", "Ge", "Ge", "Ge", "Ge", "Ge", "Ge", "Ge", "Ge", "Ge", "Ge", "Ge", "Ge", "Ge", "Ge", "Ge", "Ge", "Ge", "Ge", "Ge", "Ge", "Ge", "Ge", "Ge", "Ge", "Ge", "Al", "Al", "Al", "Cu", "Cu", "Al", "Cu", "Cu", "Al", "Al", "Al", "Al", "Al", "Al", "Al", "Al", "Cu", "Cu", "Cu", "Cu", "Al", "Al", "Al", "Al", "Al", "Al", "Al", "Al", "Cu", "Cu", "Cu", "Cu", "Al", "Al", "Al", "Al", "Al", "Al", "Al", "Al", "Cu", "Cu", "Cu", "Cu", "Al", "Al", "Al", "Al", "Al", "Al", "Al", "Al", "Cu", "Cu", "Cu", "Cu", "Al", "Al", "Al", "Al", "Al", "Al", "Al", "Al", "Cu", "Cu", "Cu", "Cu", "Al", "Al", "Al", "Al"], "cartesian_positions_angstrom": [[-2.951, 4.795, -16.288], [1.022, 1.966, -16.287], [3.136, 6.206, -16.14], [-0.883, 9.082, -16.129], [1.453, 8.117, -15.942], [-4.496, 6.779, -15.929], [-0.539, 3.909, -15.91], [5.591, 5.308, -15.794], [3.904, 3.518, -15.623], [-6.231, 4.912, -15.619], [-0.262, 6.4, -15.572], [-2.192, 2.094, -15.558], [1.57, 4.361, -14.671], [3.394, 8.563, -14.498], [-2.524, 7.262, -14.332], [7.536, 5.769, -14.258], [-4.143, 5.296, -14.085], [1.805, 6.687, -13.866], [-5.859, 7.106, -13.88], [-0.175, 2.585, -13.797], [-1.762, 4.579, -13.732], [4.423, 6.056, -13.691], [0.364, 5.056, -12.389], [-2.246, 2.197, -12.383], [-0.083, 9.961, -12.193], [-2.059, 8.455, -12.134], [1.9, 8.398, -12.131], [-3.981, 4.117, -12.024], [1.913, 3.001, -11.96], [4.034, 4.289, -11.972], [-0.018, 11.272, -10.08], [-2.007, 7.111, -10.074], [-4.01, 5.684, -10.071], [6.042, 7.047, -10.048], [0.038, 5.757, -10.012], [1.944, 1.406, -10.042], [2.039, 7.158, -9.984], [4.005, 5.678, -9.959], [-2.002, 2.844, -8.061], [0.01, 4.252, -8.052], [-2.013, 8.503, -8.036], [2.004, 2.818, -8.025], [-4.006, 4.279, -8.036], [-0.006, 9.928, -8.026], [2.016, 8.554, -7.991], [4.005, 4.237, -7.995], [2.007, 7.095, -6.02], [-2.007, 7.095, -6.02], [6.02, 7.095, -6.02], [-6.02, 7.095, -6.02], [-4.013, 5.676, -6.02], [0.0, 0.0, -6.02], [0.0, 5.676, -6.02], [4.013, 5.676, -6.02], [-4.013, 4.257, -4.013], [0.0, 9.932, -4.013], [0.0, 4.257, -4.013], [4.013, 4.257, -4.013], [-2.007, 8.514, -4.013], [2.007, 2.838, -4.013], [2.007, 8.514, -4.013], [-2.007, 2.838, -4.013], [-2.007, 7.095, -2.007], [-6.02, 7.095, -2.007], [2.007, 7.095, -2.007], [6.02, 7.095, -2.007], [-8.027, 5.676, -2.007], [4.013, 5.676, -2.007], [-4.013, 5.676, -2.007], [0.0, 5.676, -2.007], [0.0, 9.932, 0.0], [4.013, 4.257, 0.0], [-4.013, 4.257, 0.0], [0.0, 4.257, 0.0], [2.007, 2.838, 0.0], [-2.007, 2.838, 0.0], [-2.007, 8.514, 0.0], [2.007, 8.514, 0.0], [-6.02, 7.095, 2.007], [6.02, 7.095, 2.007], [-2.007, 7.095, 2.007], [2.007, 7.095, 2.007], [4.013, 5.676, 2.007], [0.0, 5.676, 2.007], [-8.027, 5.676, 2.007], [-4.013, 5.676, 2.007], [4.013, 4.257, 4.013], [0.0, 4.257, 4.013], [0.0, 9.932, 4.013], [-4.013, 4.257, 4.013], [-2.007, 2.838, 4.013], [2.007, 8.514, 4.013], [2.007, 2.838, 4.013], [-2.007, 8.514, 4.013], [6.02, 7.095, 6.02], [2.007, 7.095, 6.02], [-6.02, 7.095, 6.02], [-2.007, 7.095, 6.02], [0.0, 5.676, 6.02], [-4.013, 5.676, 6.02], [4.013, 5.676, 6.02], [0.0, 0.0, 6.02], [4.006, 4.23, 7.995], [-2.004, 2.869, 8.002], [-0.006, 4.267, 8.024], [1.991, 2.834, 8.031], [-4.032, 4.263, 8.047], [1.985, 8.512, 8.039], [0.003, 9.949, 8.052], [-2.003, 8.508, 8.049], [4.046, 5.704, 9.93], [-2.005, 1.443, 9.978], [1.982, 7.022, 10.007], [-4.032, 5.69, 10.064], [-8.022, 5.709, 10.074], [2.016, 1.468, 10.084], [-0.055, 5.646, 10.059], [-2.036, 7.107, 10.088], [2.155, 3.051, 12.022], [4.145, 4.567, 12.065], [-3.991, 4.241, 12.078], [2.014, 8.391, 12.064], [-0.118, 4.148, 12.061], [-0.13, 9.986, 12.127], [-2.114, 2.606, 12.138], [-2.111, 8.479, 12.152], [5.032, 6.4, 13.801], [-0.761, 5.612, 14.012], [2.914, 2.03, 14.135], [7.486, 5.64, 14.223], [3.463, 8.533, 14.196], [1.159, 9.529, 14.28], [-2.555, 7.278, 14.203], [1.327, 4.257, 14.236], [1.825, 6.714, 14.473], [-4.075, 5.279, 14.478], [-0.283, 2.342, 14.852], [-2.214, 9.568, 14.921], [3.357, 4.691, 15.777], [-0.416, 7.576, 15.855], [-6.463, 6.072, 15.859], [-2.588, 3.319, 15.842], [3.846, 7.074, 16.056], [-2.161, 5.752, 16.086], [1.813, 2.847, 16.209], [-0.141, 10.003, 16.306], [6.248, 6.273, 16.427], [-3.716, 7.728, 16.522], [0.222, 4.786, 16.515], [2.361, 9.033, 16.604], [1.878, 6.545, 17.736], [-2.086, 9.45, 17.827], [-4.086, 5.211, 17.737], [-0.136, 2.307, 17.782], [4.295, 5.719, 18.034], [0.327, 8.51, 18.106], [-1.733, 4.306, 18.051], [-5.706, 7.103, 18.079], [-3.399, 2.465, 18.389], [-7.366, 5.255, 18.549], [-1.37, 6.706, 18.44], [2.645, 3.864, 18.437], [0.33, 4.72, 19.588], [-3.665, 7.573, 19.616], [2.38, 8.956, 19.646], [6.344, 6.162, 19.605], [4.698, 4.329, 19.972], [0.684, 7.14, 20.008], [-1.331, 2.894, 19.98], [-5.322, 5.731, 20.001], [3.112, 6.274, 20.306], [-0.902, 9.098, 20.318], [-2.905, 4.857, 20.288], [1.094, 2.008, 20.308], [2.735, 3.766, 21.567], [-1.287, 6.598, 21.559], [-3.291, 2.353, 21.56], [-7.296, 5.183, 21.578], [-2.863, 8.587, 21.863], [1.147, 5.716, 21.858], [-0.865, 1.473, 21.878], [-4.869, 4.32, 21.879], [5.508, 5.326, 22.26], [1.513, 8.143, 22.26], [-0.527, 3.899, 22.25], [-4.517, 6.749, 22.252], [1.207, 1.93, 23.417], [-2.822, 4.779, 23.406], [3.169, 6.193, 23.414], [-0.765, 9.039, 23.431], [-2.451, 7.201, 23.77], [1.518, 4.357, 23.8], [7.571, 5.758, 23.808], [3.554, 8.605, 23.781], [3.976, 3.506, 24.082], [-0.02, 6.349, 24.102], [-2.068, 2.03, 24.095], [-6.073, 4.888, 24.144]]}}, {"contact_face": "(301)", "contact_strains_percent": [1.4, -4.0], "area_angstrom2": 91.1, "formula": "Al52Cu24Ge104", "electron_barrier_eV": 0.62, "hole_barrier_eV": 0.04, "interface_energy_J_per_m2": 1.03, "k_mesh": [4, 2, 1], "largest_force_eV_per_angstrom": 0.066, "relaxation_settled": true, "thickest_mixed_layer_angstrom": 0.0, "contact_atoms": 76, "contact_atoms_over_3.6_angstrom_from_the_semiconductors": 50, "structure_from_the_learned_potential": {"lattice_angstrom": [[-8.027, 0.0, 0.0], [-4.013, -11.351, 0.0], [-2.462, -0.116, 38.656]], "species": ["Al", "Al", "Al", "Al", "Cu", "Cu", "Al", "Al", "Al", "Al", "Cu", "Cu", "Al", "Al", "Al", "Al", "Cu", "Cu", "Al", "Al", "Al", "Al", "Ge", "Ge", "Ge", "Ge", "Ge", "Ge", "Ge", "Ge", "Ge", "Ge", "Ge", "Ge", "Ge", "Ge", "Ge", "Ge", "Ge", "Ge", "Ge", "Ge", "Ge", "Ge", "Ge", "Ge", "Ge", "Ge", "Ge", "Ge", "Ge", "Ge", "Ge", "Ge", "Ge", "Ge", "Ge", "Ge", "Ge", "Ge", "Ge", "Ge", "Ge", "Ge", "Ge", "Ge", "Ge", "Ge", "Ge", "Ge", "Ge", "Ge", "Ge", "Ge", "Ge", "Ge", "Ge", "Ge", "Ge", "Ge", "Ge", "Ge", "Ge", "Ge", "Ge", "Ge", "Ge", "Ge", "Ge", "Ge", "Ge", "Ge", "Ge", "Ge", "Ge", "Ge", "Ge", "Ge", "Ge", "Ge", "Ge", "Ge", "Ge", "Ge", "Ge", "Ge", "Ge", "Ge", "Ge", "Ge", "Ge", "Ge", "Ge", "Ge", "Ge", "Ge", "Ge", "Ge", "Ge", "Ge", "Ge", "Ge", "Ge", "Ge", "Ge", "Ge", "Al", "Al", "Al", "Al", "Cu", "Cu", "Al", "Al", "Al", "Al", "Cu", "Cu", "Al", "Al", "Al", "Al", "Cu", "Cu", "Al", "Al", "Al", "Al", "Cu", "Cu", "Al", "Al", "Al", "Al", "Cu", "Cu", "Al", "Al", "Al", "Al", "Cu", "Cu", "Al", "Al", "Al", "Al", "Cu", "Cu", "Al", "Al", "Al", "Al", "Cu", "Cu", "Al", "Al", "Al", "Al", "Cu", "Cu"], "cartesian_positions_angstrom": [[-7.817, -5.548, -16.688], [-5.849, -11.283, -16.442], [-5.78, -3.549, -16.439], [-3.872, -9.325, -16.395], [-9.852, -10.701, -15.98], [-3.741, -4.969, -15.997], [-9.246, -8.183, -15.727], [-3.266, -2.517, -15.627], [-8.453, -2.515, -15.577], [-6.492, -8.194, -15.58], [-5.8, -5.857, -15.249], [-7.872, -0.213, -14.792], [-3.632, -7.126, -14.726], [-5.782, -1.504, -14.591], [-7.87, -10.729, -14.562], [-1.729, -4.755, -14.496], [-8.021, -6.492, -14.37], [-2.04, -1.033, -14.052], [-7.1, -4.242, -14.018], [-5.404, -9.903, -13.851], [-10.609, -9.676, -13.898], [-4.334, -4.726, -13.517], [-8.046, -1.378, -12.441], [-4.028, -1.258, -12.409], [-2.147, -3.076, -12.412], [-7.986, -7.107, -12.121], [-5.954, -2.978, -12.133], [-3.993, -6.956, -12.018], [-5.942, -8.474, -11.909], [-10.028, -8.46, -11.858], [-0.013, -0.074, -10.183], [-8.021, -11.362, -10.159], [-8.035, -5.661, -10.107], [-1.989, -4.169, -10.114], [-5.991, -9.957, -9.993], [-3.985, -5.595, -9.976], [-6.029, -4.232, -9.994], [-10.06, -9.982, -9.978], [-4.003, -1.396, -8.083], [-8.03, -1.391, -8.076], [-8.034, -7.073, -8.058], [-1.995, -2.824, -8.048], [-4.008, -7.094, -8.022], [-6.025, -8.512, -8.011], [-10.032, -8.523, -8.008], [-6.023, -2.803, -8.011], [-10.033, -9.932, -6.02], [-6.02, -9.932, -6.02], [-6.02, -4.257, -6.02], [-2.007, -4.257, -6.02], [-8.027, -5.676, -6.02], [-4.013, -5.676, -6.02], [-8.027, -11.351, -6.02], [-4.013, -11.351, -6.02], [-8.027, -7.095, -4.013], [-4.013, -7.095, -4.013], [-4.013, -1.419, -4.013], [-8.027, -1.419, -4.013], [-6.02, -2.838, -4.013], [-2.007, -2.838, -4.013], [-6.02, -8.514, -4.013], [-10.033, -8.514, -4.013], [-6.02, -4.257, -2.007], [-2.007, -4.257, -2.007], [-6.02, -9.932, -2.007], [-10.033, -9.932, -2.007], [-8.027, -11.351, -2.007], [-4.013, -11.351, -2.007], [-4.013, -5.676, -2.007], [-8.027, -5.676, -2.007], [-4.013, -1.419, 0.0], [-8.027, -1.419, 0.0], [-4.013, -7.095, 0.0], [-8.027, -7.095, 0.0], [-6.02, -8.514, 0.0], [-10.033, -8.514, 0.0], [-2.007, -2.838, 0.0], [-6.02, -2.838, 0.0], [-6.02, -9.932, 2.007], [-10.033, -9.932, 2.007], [-2.007, -4.257, 2.007], [-6.02, -4.257, 2.007], [-4.013, -5.676, 2.007], [-8.027, -5.676, 2.007], [-4.013, -11.351, 2.007], [-8.027, -11.351, 2.007], [-4.013, -7.095, 4.013], [-8.027, -7.095, 4.013], [-8.027, -1.419, 4.013], [-4.013, -1.419, 4.013], [-2.007, -2.838, 4.013], [-6.02, -2.838, 4.013], [-10.033, -8.514, 4.013], [-6.02, -8.514, 4.013], [-2.007, -4.257, 6.02], [-6.02, -4.257, 6.02], [-10.033, -9.932, 6.02], [-6.02, -9.932, 6.02], [-4.013, -11.351, 6.02], [-8.027, -11.351, 6.02], [-8.027, -5.676, 6.02], [-4.013, -5.676, 6.02], [-4.012, -7.131, 8.01], [-8.031, -1.409, 8.007], [-4.01, -1.42, 8.009], [-6.028, -2.836, 8.02], [-8.038, -7.109, 8.048], [-2.002, -2.86, 8.058], [-10.031, -8.54, 8.074], [-6.032, -8.539, 8.084], [-12.014, -11.303, 9.978], [-4.003, -5.702, 9.992], [-6.045, -4.337, 9.972], [-4.044, 0.024, 9.992], [-8.042, -5.76, 10.109], [-1.998, -4.274, 10.105], [-6.027, -9.924, 10.161], [-10.021, -9.861, 10.177], [-8.032, -1.479, 11.855], [-4.095, -1.46, 11.906], [-6.042, -2.977, 12.015], [-4.076, -6.965, 12.124], [-2.05, -2.826, 12.117], [-7.887, -6.855, 12.4], [-6.013, -8.67, 12.404], [-10.01, -8.553, 12.422], [-5.733, -5.207, 13.507], [-7.471, -0.252, 13.892], [-4.649, -0.03, 13.844], [-2.97, -5.697, 14.021], [-8.015, -8.894, 14.041], [-2.052, -3.443, 14.365], [-8.34, -5.179, 14.49], [-6.2, -10.542, 14.558], [-4.271, -8.423, 14.6], [-6.438, -2.814, 14.73], [-10.209, -9.716, 14.778], [-4.268, -4.079, 15.245], [-3.573, -1.74, 15.581], [-9.632, -7.418, 15.578], [-6.799, -7.417, 15.626], [-0.821, -1.747, 15.715], [-6.326, -4.966, 15.991], [-4.218, -10.582, 15.97], [-6.187, -0.609, 16.388], [-4.288, -6.384, 16.44], [-8.226, -9.999, 16.437], [-2.251, -4.383, 16.685], [-2.231, -0.095, 17.016], [-8.262, -5.842, 17.025], [-5.651, -9.055, 17.419], [-7.68, -3.379, 17.486], [-10.836, -9.087, 17.394], [-4.871, -3.368, 17.519], [-4.266, -0.892, 17.925], [-10.288, -6.64, 17.924], [-8.261, -8.064, 18.32], [-2.233, -2.295, 18.378], [-0.202, -0.338, 18.379], [-6.268, -6.052, 18.453], [-6.265, -1.765, 18.841], [-4.27, -7.485, 18.796], [-9.697, -10.655, 19.271], [-3.652, -5.0, 19.28], [-6.841, -10.739, 19.379], [-8.873, -5.041, 19.371], [-8.256, -2.56, 19.853], [-6.26, -8.282, 19.809], [-4.296, -9.714, 20.267], [-6.261, -3.995, 20.203], [-4.265, -1.987, 20.331], [-10.296, -7.753, 20.276], [-2.238, -3.405, 20.729], [-8.258, -9.152, 20.726], [-1.689, -0.958, 21.256], [-7.659, -6.678, 21.131], [-6.871, -0.992, 21.23], [-4.849, -6.66, 21.159], [-4.266, -4.203, 21.628], [-10.292, -9.951, 21.63]]}, "structure_relaxed_in_r2scan": {"lattice_angstrom": [[-8.027, 0.0, 0.0], [-4.013, -11.351, 0.0], [-2.373, -0.102, 38.687]], "species": ["Al", "Al", "Al", "Al", "Cu", "Cu", "Al", "Al", "Al", "Al", "Cu", "Cu", "Al", "Al", "Al", "Al", "Cu", "Cu", "Al", "Al", "Al", "Al", "Ge", "Ge", "Ge", "Ge", "Ge", "Ge", "Ge", "Ge", "Ge", "Ge", "Ge", "Ge", "Ge", "Ge", "Ge", "Ge", "Ge", "Ge", "Ge", "Ge", "Ge", "Ge", "Ge", "Ge", "Ge", "Ge", "Ge", "Ge", "Ge", "Ge", "Ge", "Ge", "Ge", "Ge", "Ge", "Ge", "Ge", "Ge", "Ge", "Ge", "Ge", "Ge", "Ge", "Ge", "Ge", "Ge", "Ge", "Ge", "Ge", "Ge", "Ge", "Ge", "Ge", "Ge", "Ge", "Ge", "Ge", "Ge", "Ge", "Ge", "Ge", "Ge", "Ge", "Ge", "Ge", "Ge", "Ge", "Ge", "Ge", "Ge", "Ge", "Ge", "Ge", "Ge", "Ge", "Ge", "Ge", "Ge", "Ge", "Ge", "Ge", "Ge", "Ge", "Ge", "Ge", "Ge", "Ge", "Ge", "Ge", "Ge", "Ge", "Ge", "Ge", "Ge", "Ge", "Ge", "Ge", "Ge", "Ge", "Ge", "Ge", "Ge", "Ge", "Ge", "Al", "Al", "Al", "Al", "Cu", "Cu", "Al", "Al", "Al", "Al", "Cu", "Cu", "Al", "Al", "Al", "Al", "Cu", "Cu", "Al", "Al", "Al", "Al", "Cu", "Cu", "Al", "Al", "Al", "Al", "Cu", "Cu", "Al", "Al", "Al", "Al", "Cu", "Cu", "Al", "Al", "Al", "Al", "Cu", "Cu", "Al", "Al", "Al", "Al", "Cu", "Cu", "Al", "Al", "Al", "Al", "Cu", "Cu"], "cartesian_positions_angstrom": [[-7.888, -5.575, -16.644], [-5.904, -11.282, -16.405], [-5.822, -3.591, -16.472], [-3.892, -9.324, -16.428], [-9.866, -10.698, -16.01], [-3.775, -4.987, -15.998], [-9.24, -8.16, -15.753], [-3.269, -2.508, -15.689], [-8.463, -2.55, -15.577], [-6.508, -8.231, -15.586], [-5.845, -5.869, -15.264], [-7.882, -0.231, -14.828], [-3.716, -7.164, -14.765], [-5.766, -1.503, -14.674], [-7.897, -10.685, -14.528], [-1.752, -4.795, -14.508], [-8.024, -6.518, -14.35], [-2.072, -1.056, -14.028], [-7.12, -4.27, -13.997], [-5.38, -9.901, -13.846], [-10.615, -9.675, -13.908], [-4.382, -4.807, -13.52], [-8.035, -1.357, -12.414], [-4.016, -1.231, -12.344], [-2.128, -3.091, -12.388], [-7.951, -7.099, -12.093], [-5.909, -2.962, -12.139], [-3.982, -6.937, -11.994], [-5.916, -8.478, -11.896], [-10.006, -8.429, -11.868], [-0.002, -0.071, -10.159], [-8.01, -11.346, -10.115], [-8.013, -5.659, -10.093], [-1.969, -4.167, -10.088], [-5.98, -9.954, -9.98], [-3.97, -5.587, -9.948], [-6.01, -4.226, -9.986], [-10.055, -9.972, -9.991], [-3.999, -1.401, -8.066], [-8.019, -1.399, -8.065], [-8.025, -7.073, -8.054], [-1.988, -2.813, -8.034], [-3.999, -7.1, -8.013], [-6.018, -8.51, -8.008], [-10.021, -8.522, -8.011], [-6.015, -2.803, -8.004], [-10.033, -9.932, -6.02], [-6.02, -9.932, -6.02], [-6.02, -4.257, -6.02], [-2.007, -4.257, -6.02], [-8.027, -5.676, -6.02], [-4.013, -5.676, -6.02], [-8.027, -11.351, -6.02], [-4.013, -11.351, -6.02], [-8.027, -7.095, -4.013], [-4.013, -7.095, -4.013], [-4.013, -1.419, -4.013], [-8.027, -1.419, -4.013], [-6.02, -2.838, -4.013], [-2.007, -2.838, -4.013], [-6.02, -8.514, -4.013], [-10.033, -8.514, -4.013], [-6.02, -4.257, -2.007], [-2.007, -4.257, -2.007], [-6.02, -9.932, -2.007], [-10.033, -9.932, -2.007], [-8.027, -11.351, -2.007], [-4.013, -11.351, -2.007], [-4.013, -5.676, -2.007], [-8.027, -5.676, -2.007], [-4.013, -1.419, 0.0], [-8.027, -1.419, 0.0], [-4.013, -7.095, 0.0], [-8.027, -7.095, 0.0], [-6.02, -8.514, 0.0], [-10.033, -8.514, 0.0], [-2.007, -2.838, 0.0], [-6.02, -2.838, 0.0], [-6.02, -9.932, 2.007], [-10.033, -9.932, 2.007], [-2.007, -4.257, 2.007], [-6.02, -4.257, 2.007], [-4.013, -5.676, 2.007], [-8.027, -5.676, 2.007], [-4.013, -11.351, 2.007], [-8.027, -11.351, 2.007], [-4.013, -7.095, 4.013], [-8.027, -7.095, 4.013], [-8.027, -1.419, 4.013], [-4.013, -1.419, 4.013], [-2.007, -2.838, 4.013], [-6.02, -2.838, 4.013], [-10.033, -8.514, 4.013], [-6.02, -8.514, 4.013], [-2.007, -4.257, 6.02], [-6.02, -4.257, 6.02], [-10.033, -9.932, 6.02], [-6.02, -9.932, 6.02], [-4.013, -11.351, 6.02], [-8.027, -11.351, 6.02], [-8.027, -5.676, 6.02], [-4.013, -5.676, 6.02], [-4.022, -7.13, 8.001], [-8.043, -1.411, 8.009], [-4.017, -1.424, 8.005], [-6.037, -2.831, 8.009], [-8.05, -7.12, 8.033], [-2.011, -2.86, 8.051], [-10.045, -8.532, 8.061], [-6.038, -8.53, 8.063], [-12.025, -11.31, 9.984], [-4.03, -5.706, 9.98], [-6.069, -4.345, 9.942], [-4.059, 0.022, 9.974], [-8.07, -5.762, 10.082], [-2.028, -4.273, 10.089], [-6.043, -9.936, 10.11], [-10.036, -9.863, 10.151], [-8.068, -1.505, 11.855], [-4.133, -1.451, 11.89], [-6.066, -2.994, 11.984], [-4.12, -6.982, 12.123], [-2.098, -2.83, 12.083], [-7.895, -6.831, 12.382], [-6.025, -8.699, 12.338], [-10.034, -8.578, 12.395], [-5.705, -5.132, 13.504], [-7.488, -0.251, 13.894], [-4.696, -0.022, 13.829], [-2.965, -5.66, 13.989], [-8.012, -8.865, 14.005], [-2.064, -3.413, 14.338], [-8.337, -5.132, 14.5], [-6.199, -10.592, 14.509], [-4.316, -8.427, 14.669], [-6.375, -2.771, 14.752], [-10.227, -9.699, 14.814], [-4.246, -4.064, 15.247], [-3.583, -1.704, 15.57], [-9.652, -7.383, 15.563], [-6.82, -7.42, 15.674], [-0.849, -1.765, 15.733], [-6.319, -4.944, 15.987], [-4.238, -10.588, 15.995], [-6.202, -0.608, 16.41], [-4.274, -6.339, 16.458], [-8.2, -10.001, 16.384], [-2.21, -4.359, 16.632], [-2.227, -0.099, 17.052], [-8.254, -5.832, 17.017], [-5.661, -9.039, 17.43], [-7.669, -3.351, 17.474], [-10.837, -9.066, 17.39], [-4.856, -3.376, 17.51], [-4.245, -0.898, 17.954], [-10.273, -6.616, 17.929], [-8.238, -8.056, 18.31], [-2.208, -2.313, 18.406], [-0.204, -0.351, 18.422], [-6.255, -6.04, 18.447], [-6.242, -1.767, 18.852], [-4.26, -7.464, 18.798], [-9.69, -10.626, 19.242], [-3.635, -4.987, 19.292], [-6.806, -10.763, 19.426], [-8.85, -5.048, 19.376], [-8.221, -2.574, 19.872], [-6.24, -8.271, 19.816], [-4.249, -9.689, 20.246], [-6.224, -3.996, 20.224], [-4.245, -1.982, 20.359], [-10.275, -7.723, 20.265], [-2.206, -3.42, 20.742], [-8.234, -9.14, 20.714], [-1.638, -0.967, 21.28], [-7.626, -6.659, 21.157], [-6.816, -1.002, 21.239], [-4.814, -6.686, 21.195], [-4.22, -4.204, 21.655], [-10.248, -9.938, 21.615]]}}], "notes_on_the_results": {"notes": ["at hole barriers under 0.02 eV the Fermi level is inside r²SCAN's own valence band, whose holes may hold the barrier up", "the search could add or remove atoms at the chemical potentials given, as if from a reservoir, and the interface energy includes what that gained; had the two crystals been their only source, with pure elements left over, the same cells would give 0.94 J/m², or less if those elements reacted in turn"]}, "run_times": ["structure search with the learned potential PET-MAD, 5 runs (95 to 204 atoms): 322 to 1,156 s each on 16 vCPUs (AMD EPYC, Intel Xeon).", "r²SCAN relaxation in our DFT code, 4 runs (95 to 198 atoms): 72 to 423 s each on 16 vCPUs (AMD EPYC, Intel Xeon).", "r²SCAN single point in our DFT code (146 atoms): 549 s on 16 vCPUs (AMD EPYC).", "r²SCAN single point in our DFT code, 2 runs (95 to 180 atoms): 127 to 228 s each on 16 vCPUs (AMD EPYC).", "r²SCAN single point in our DFT code (198 atoms): 259 s on 60 vCPUs (AMD EPYC)."]}